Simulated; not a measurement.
{"subject": "A step of wet etching: the Si–N bond of Si(OSiH₃)₃–NHSiH₃, attacked in water by OH⁻, with 3 further water molecules", "context": "The cluster is a free molecule that stands for one site of silicon oxynitride, with no lattice to hold it. The etchant is met in TMAH, KOH and ammonia baths. Clusters and etchants are crossed systematically, so this needn't be a workable etch, and one step's rate isn't a film's etch rate.", "cluster_smiles": "[SiH3]O[Si:1](O[SiH3])(O[SiH3])[NH:2][SiH3]", "etchant_smiles": "[OH-:3]", "numbered_atoms": "1 is the centre, 2 leaves it, and 3 or an atom like it attacks. Protons on N, O, S and halogens are free to move, so the names are of the starting forms.", "total_charge": -1, "method": {"search": "A learned potential (OrbMol-v2), with a correction for the solvent that we fitted to DFT, searched at random for the complexes, intermediates and saddles, with protons passing directly or by way of the other molecules. It kept only paths on which the named etchant breaks the named bond, though a water may bind the centre too, and which leave the cluster's other bonds whole. So an attack by another of the molecules, on another bond or on a capping group may be faster. Most of that search ran on a quicker network that we taught to copy the potential, which then refined the lowest. All structures are closed shells, so no path by way of radicals, or of the solid's own electrons and holes, was searched.", "structures_and_vibrations": "B3LYP-D4 in PySCF, in a C-PCM continuum of water with SMD's radii (but at least 2 Å for metals), then converged the lowest candidates, followed each saddle downhill to both its ends by relaxations in short steps, and gave the vibrations, by differences of its forces. Its basis is def2-SVP on H to F, and def2-TZVP on heavier atoms without the main groups' f functions, with diffuse functions on N, chalcogens and halogens. Every structure, vibration and energy here is from DFT or beyond. ", "energies": "Final energies are single points by PySCF, in the def2-TZVPD basis with density fitting, in SMD's continuum of water at 25 °C, with SMD18's radii for Br and I and at least 2 Å for each metal. Elements past Kr have def2's scalar-relativistic core potentials, and there is no other relativity, no spin–orbit coupling and no counterpoise correction. The second continuum is C-PCM, with 1.2 times the van der Waals radii (1.32 Å for H, and at least 2.4 Å for metals) and no surface tensions. The values in a vacuum are on the same structures. There most ions with two or more negative charges don't bind their last electrons, which only the basis holds in. CCSD(T) is a composite estimate of its basis limit in a vacuum, with ωB97M-V's solvation energy added: Hartree–Fock in quadruple zeta, MP2's correlation extrapolated from triple and quadruple zeta (both by PySCF), and Psi4's DLPNO-CCSD(T) less its local MP2 in triple zeta, with its normal cut-offs, but for a tight one on pairs and looser ones on triples. The bases are jun-cc-pV(n+d)Z for H, B to F and Al to Cl, cc-pwCVnZ for the d block, and aug-cc-pwCVnZ less its highest diffuse shell for the heavier p block, with core potentials from Cu on. The d block's outer cores and the heavier p block's d shells are correlated, and other cores are frozen. On 14 small reactions of ours, the local approximation was 0.014 eV (0.6% of their mean size) from canonical CCSD(T) on average, and at most 0.04 eV (3%), and bound every complex a little too weakly.", "charges_and_bond_orders": "Charges, Wiberg's bond orders (both in intrinsic atomic orbitals) and frontier levels are ωB97M-V's in SMD. Atoms are numbered by their lines in that point's own structure, and angles are in degrees.", "free_energies": "A free energy adds to each method's energy the zero-point and thermal terms of a rigid rotor and harmonic oscillator, with Grimme's free-rotor entropy for soft modes, at 1 mol/L. Each state is the lowest arrangement that was found for it, with no symmetry number or entropy of conformers, so values are for one bond. Changes of conformer and of hydrogen bonds, the moves of protons away from an intermediate's centre or within the reactants' and products' complexes, and a metal's uptake of water are all taken to be fast.", "barriers_and_rates": "The barrier is the largest rise in free energy along the path, from the separate reactants, their complex, or any intermediate that is reached before that rise's top. B3LYP-D4, with estimated thermal terms, judges which minima off the path are so reached. But where such a minimum seemed deep enough to raise the barrier, and its way in lay within about 30 kJ/mol of that top, ωB97M-V at 25 °C settles it for all methods. Every method's barrier is along the path that is lowest by ωB97M-V, which needn't be its own lowest. Rates are Eyring's, with no tunnelling or recrossing. The continuum is that of pure water at 25 °C at every temperature, which is a rough stand-in for a hot or concentrated bath, and its own entropy is counted in the energy. Bringing molecules together costs a gas's entropy here, so a barrier from the separate reactants probably grows too fast with temperature, by roughly 15 kJ/mol in 100 K, and these rates give no reliable activation energy."}, "known_errors": "These calculations missed their check against measurements, in every method. On 31 measured rates of molecules in water, ωB97M-V's barriers are 13 kJ/mol (17%) off on average, which is over a hundredfold in rate. It orders 49 of 53 clearly different pairs of molecules' rates rightly, but its differences are about as far off as the measured ones are large. Against 19 etch rates of Si, Ge and their compounds, each taken as one site's barrier, it's 27 kJ/mol (30%) off, and orders only 16 of 21 clear pairs rightly, so it doesn't predict selectivities. Its 22 activation energies are 30 kJ/mol (51%) too low on average. No molecule tested an oxidation, fluoride's attack on Si, or any bond of Si or Ge but Si–O, and nothing tested HfO₂, ZrO₂, a low-k film or any III–V compound but AlN. For Si–N bonds, ωB97M-V's barriers are 38 kJ/mol (40%) too low on average against six etch rates of silicon nitride, and they wrongly make it faster than silica in dilute HF. Water's own path also runs in such a bath, so a barrier above water's doesn't mean that this etchant slows the step. In our own tests, three new searches in place of the one, with an earlier and less thorough way of following them up, moved 102 barriers by 4 kJ/mol (6%) on average, 13 of them by over 10, and by at most 26. Converging and vibrating the structures again in a triple-zeta basis on every atom moved 21 smaller cases' barriers by 1.2 kJ/mol (1.4%) on average, and by at most 4. The forces leave out the grid's response. Adding it, on a finer grid, moved 34 structures' free energies by 0.3 kJ/mol on average (0.4% of a typical barrier), and by at most 3.", "separate_reactants": {"about": "The zero of every level is the cluster alone at 1 mol/L, and the etchant together with its waters at 1 mol/L, each in the continuum.", "cluster": {"centre": "Si3", "centre's_charge": 1.9, "centre's_neighbours": [{"atoms": "Si3–N2", "group": "NH(Si), which leaves", "length_ang": 1.697, "bond_order": 0.79, "charge": -1.2, "hydrogen_bonds_accepted": 0}, {"atoms": "Si3–O4", "group": "O(Si)", "length_ang": 1.627, "bond_order": 0.72, "charge": -1.01, "hydrogen_bonds_accepted": 0, "angle_from_the_leaving_atom": 106}, {"atoms": "Si3–O6", "group": "O(Si)", "length_ang": 1.635, "bond_order": 0.71, "charge": -1.01, "hydrogen_bonds_accepted": 0, "angle_from_the_leaving_atom": 114}, {"atoms": "Si3–O8", "group": "O(Si)", "length_ang": 1.626, "bond_order": 0.73, "charge": -1.01, "hydrogen_bonds_accepted": 0, "angle_from_the_leaving_atom": 112}], "highest_filled_eV": -9.997, "lowest_empty_eV": 0.778}, "etchant_with_its_waters": {"molecules": "OH⁻ + 3 H₂O", "highest_filled_eV": -9.85}}, "mechanism": "associative: the centre takes a new group, and the bond breaks afterwards", "lowest_path_found": [{"point": "the reactants' complex", "molecules": "Si₅H₁₃NO₃ + OH⁻ + 3 H₂O", "free_energy_at_25_C_kJ_per_mol": {"ωB97M-V": 33.2, "PBE0-D3(BJ)": 32.2, "r²SCAN-D4": 29.2, "LC-ωPBE-D3(BJ)": 36.6, "ωB97M-V in C-PCM": 35.5}, "energy_without_thermal_terms_by_ωB97M-V_kJ_per_mol": -35.0, "centre": "Si3", "centre's_charge": 1.88, "centre's_neighbours": [{"atoms": "Si3–N8", "group": "NH(Si), which leaves", "length_ang": 1.688, "bond_order": 0.81, "charge": -1.21, "hydrogen_bonds_accepted": 0}, {"atoms": "Si3–O2", "group": "O(Si)", "length_ang": 1.625, "bond_order": 0.73, "charge": -1.01, "hydrogen_bonds_accepted": 0, "angle_from_the_leaving_atom": 108}, {"atoms": "Si3–O4", "group": "O(Si)", "length_ang": 1.639, "bond_order": 0.71, "charge": -1.0, "hydrogen_bonds_accepted": 1, "angle_from_the_leaving_atom": 111}, {"atoms": "Si3–O6", "group": "O(Si)", "length_ang": 1.633, "bond_order": 0.71, "charge": -1.0, "hydrogen_bonds_accepted": 1, "angle_from_the_leaving_atom": 113}]}, {"point": "saddle 1", "what": "Between the two ends of its descents, Si3–O10 forms.", "unstable_mode_per_cm": "108i", "that_mode_mostly_changes": ["Si3–O10"], "free_energy_at_25_C_kJ_per_mol": {"ωB97M-V": 39.9, "PBE0-D3(BJ)": 48.9, "r²SCAN-D4": 38.0, "LC-ωPBE-D3(BJ)": 48.9, "ωB97M-V in C-PCM": 38.8}, "energy_without_thermal_terms_by_ωB97M-V_kJ_per_mol": -41.4, "centre": "Si3", "centre's_charge": 1.85, "centre's_neighbours": [{"atoms": "Si3–N8", "group": "NH(Si), which leaves", "length_ang": 1.703, "bond_order": 0.79, "charge": -1.18, "hydrogen_bonds_accepted": 0}, {"atoms": "Si3–O2", "group": "O(Si)", "length_ang": 1.641, "bond_order": 0.7, "charge": -1.0, "hydrogen_bonds_accepted": 0, "angle_from_the_leaving_atom": 120}, {"atoms": "Si3–O4", "group": "O(Si)", "length_ang": 1.636, "bond_order": 0.71, "charge": -1.0, "hydrogen_bonds_accepted": 0, "angle_from_the_leaving_atom": 119}, {"atoms": "Si3–O6", "group": "O(Si)", "length_ang": 1.673, "bond_order": 0.64, "charge": -1.02, "hydrogen_bonds_accepted": 0, "angle_from_the_leaving_atom": 99}, {"atoms": "Si3–O10", "group": "OH", "length_ang": 2.536, "bond_order": 0.15, "charge": -0.9, "hydrogen_bonds_accepted": 2, "angle_from_the_leaving_atom": 77}]}, {"point": "intermediate 1", "what": "an adduct", "molecules": "Si₅H₁₄NO₄⁻ + 3 H₂O", "free_energy_at_25_C_kJ_per_mol": {"ωB97M-V": -2.8, "PBE0-D3(BJ)": 5.0, "r²SCAN-D4": -1.4, "LC-ωPBE-D3(BJ)": 4.0, "ωB97M-V in C-PCM": -5.4}, "energy_without_thermal_terms_by_ωB97M-V_kJ_per_mol": -97.8, "centre": "Si3", "centre's_charge": 1.8, "centre's_neighbours": [{"atoms": "Si3–N8", "group": "NH(Si), which leaves", "length_ang": 1.752, "bond_order": 0.71, "charge": -1.16, "hydrogen_bonds_accepted": 1}, {"atoms": "Si3–O2", "group": "O(Si)", "length_ang": 1.8, "bond_order": 0.51, "charge": -1.01, "hydrogen_bonds_accepted": 1, "angle_from_the_leaving_atom": 91}, {"atoms": "Si3–O4", "group": "O(Si)", "length_ang": 1.766, "bond_order": 0.52, "charge": -1.01, "hydrogen_bonds_accepted": 0, "angle_from_the_leaving_atom": 88}, {"atoms": "Si3–O6", "group": "O(Si)", "length_ang": 1.688, "bond_order": 0.64, "charge": -1.0, "hydrogen_bonds_accepted": 0, "angle_from_the_leaving_atom": 120}, {"atoms": "Si3–O12", "group": "OH", "length_ang": 1.698, "bond_order": 0.67, "charge": -0.87, "hydrogen_bonds_accepted": 1, "angle_from_the_leaving_atom": 123}]}, {"point": "saddle 2", "what": "Between the two ends of its descents, H32 moves from O13 to N8.", "unstable_mode_per_cm": "1050i", "that_mode_mostly_changes": ["O13–H32", "N8–H32"], "free_energy_at_25_C_kJ_per_mol": {"ωB97M-V": 37.1, "PBE0-D3(BJ)": 40.8, "r²SCAN-D4": 27.4, "LC-ωPBE-D3(BJ)": 41.4, "ωB97M-V in C-PCM": 32.4}, "energy_without_thermal_terms_by_ωB97M-V_kJ_per_mol": -46.7, "centre": "Si3", "centre's_charge": 1.81, "centre's_neighbours": [{"atoms": "Si3–N8", "group": "NH₂(Si), which leaves", "length_ang": 1.913, "bond_order": 0.5, "charge": -1.04, "hydrogen_bonds_accepted": 0}, {"atoms": "Si3–O2", "group": "O(Si)", "length_ang": 1.681, "bond_order": 0.66, "charge": -1.02, "hydrogen_bonds_accepted": 0, "angle_from_the_leaving_atom": 90}, {"atoms": "Si3–O4", "group": "O(Si)", "length_ang": 1.687, "bond_order": 0.63, "charge": -1.01, "hydrogen_bonds_accepted": 0, "angle_from_the_leaving_atom": 86}, {"atoms": "Si3–O6", "group": "O(Si)", "length_ang": 1.769, "bond_order": 0.53, "charge": -1.01, "hydrogen_bonds_accepted": 0, "angle_from_the_leaving_atom": 175}, {"atoms": "Si3–O10", "group": "OH", "length_ang": 1.675, "bond_order": 0.71, "charge": -0.9, "hydrogen_bonds_accepted": 1, "angle_from_the_leaving_atom": 93}], "other_changing_bonds": [{"atoms": "N8–H32", "length_ang": 1.273, "bond_order": 0.45}, {"atoms": "O13–H32", "length_ang": 1.25, "bond_order": 0.4}]}, {"point": "intermediate 2", "what": "an adduct", "molecules": "Si₅H₁₅NO₄ + OH⁻ + 2 H₂O", "free_energy_at_25_C_kJ_per_mol": {"ωB97M-V": 25.5, "PBE0-D3(BJ)": 30.4, "r²SCAN-D4": 19.9, "LC-ωPBE-D3(BJ)": 30.2, "ωB97M-V in C-PCM": 20.3}, "energy_without_thermal_terms_by_ωB97M-V_kJ_per_mol": -59.8, "centre": "Si3", "centre's_charge": 1.83, "centre's_neighbours": [{"atoms": "Si3–N8", "group": "NH₂(Si), which leaves", "length_ang": 2.022, "bond_order": 0.4, "charge": -0.94, "hydrogen_bonds_accepted": 0}, {"atoms": "Si3–O2", "group": "O(Si)", "length_ang": 1.675, "bond_order": 0.65, "charge": -1.02, "hydrogen_bonds_accepted": 0, "angle_from_the_leaving_atom": 85}, {"atoms": "Si3–O4", "group": "O(Si)", "length_ang": 1.679, "bond_order": 0.64, "charge": -1.01, "hydrogen_bonds_accepted": 0, "angle_from_the_leaving_atom": 84}, {"atoms": "Si3–O6", "group": "O(Si)", "length_ang": 1.743, "bond_order": 0.55, "charge": -1.02, "hydrogen_bonds_accepted": 0, "angle_from_the_leaving_atom": 174}, {"atoms": "Si3–O10", "group": "OH", "length_ang": 1.642, "bond_order": 0.79, "charge": -0.94, "hydrogen_bonds_accepted": 0, "angle_from_the_leaving_atom": 91}]}, {"point": "saddle 3", "what": "Between the two ends of its descents, Si3–N8 breaks and H30 moves from O10 to O12.", "unstable_mode_per_cm": "548i", "that_mode_mostly_changes": ["O10–H30", "O12–H30"], "free_energy_at_25_C_kJ_per_mol": {"ωB97M-V": 19.3, "PBE0-D3(BJ)": 24.4, "r²SCAN-D4": 12.3, "LC-ωPBE-D3(BJ)": 25.1, "ωB97M-V in C-PCM": 17.4}, "energy_without_thermal_terms_by_ωB97M-V_kJ_per_mol": -53.1, "note": "By ωB97M-V, with the thermal terms, it lies under a neighbouring minimum, and so is no barrier from that side.", "centre": "Si3", "centre's_charge": 1.81, "centre's_neighbours": [{"atoms": "Si3–N8", "group": "NH₂(Si), which leaves", "length_ang": 2.108, "bond_order": 0.34, "charge": -0.94, "hydrogen_bonds_accepted": 0}, {"atoms": "Si3–O2", "group": "O(Si)", "length_ang": 1.681, "bond_order": 0.64, "charge": -1.02, "hydrogen_bonds_accepted": 0, "angle_from_the_leaving_atom": 84}, {"atoms": "Si3–O4", "group": "O(Si)", "length_ang": 1.685, "bond_order": 0.63, "charge": -1.02, "hydrogen_bonds_accepted": 0, "angle_from_the_leaving_atom": 82}, {"atoms": "Si3–O6", "group": "O(Si)", "length_ang": 1.756, "bond_order": 0.54, "charge": -1.02, "hydrogen_bonds_accepted": 0, "angle_from_the_leaving_atom": 171}, {"atoms": "Si3–O10", "group": "O", "length_ang": 1.606, "bond_order": 0.91, "charge": -1.05, "hydrogen_bonds_accepted": 1, "angle_from_the_leaving_atom": 91}], "other_changing_bonds": [{"atoms": "O10–H30", "length_ang": 1.257, "bond_order": 0.38}, {"atoms": "O12–H30", "length_ang": 1.164, "bond_order": 0.48}], "other_imaginary_modes_counted_as_real_per_cm": ["10i"]}, {"point": "the products' complex", "molecules": "Si₄H₉O₄⁻ + SiH₅N + 3 H₂O", "free_energy_at_25_C_kJ_per_mol": {"ωB97M-V": -37.0, "PBE0-D3(BJ)": -33.9, "r²SCAN-D4": -40.1, "LC-ωPBE-D3(BJ)": -31.8, "ωB97M-V in C-PCM": -32.7}, "energy_without_thermal_terms_by_ωB97M-V_kJ_per_mol": -112.7, "centre": "Si3", "centre's_charge": 1.86, "centre's_neighbours": [{"atoms": "Si3–N8", "group": "NH₂(Si), which leaves", "length_ang": 3.648, "bond_order": 0, "charge": -1.01, "hydrogen_bonds_accepted": 1}, {"atoms": "Si3–O2", "group": "O(Si)", "length_ang": 1.648, "bond_order": 0.68, "charge": -1.02, "hydrogen_bonds_accepted": 0}, {"atoms": "Si3–O4", "group": "O(Si)", "length_ang": 1.649, "bond_order": 0.66, "charge": -1.02, "hydrogen_bonds_accepted": 0}, {"atoms": "Si3–O6", "group": "O(Si)", "length_ang": 1.647, "bond_order": 0.68, "charge": -1.02, "hydrogen_bonds_accepted": 0}, {"atoms": "Si3–O12", "group": "O", "length_ang": 1.576, "bond_order": 0.99, "charge": -1.07, "hydrogen_bonds_accepted": 3}], "imaginary_modes_counted_as_real_per_cm": ["14i"]}], "barrier": {"at_25_C_kJ_per_mol": {"ωB97M-V": 39.9, "PBE0-D3(BJ)": 48.9, "r²SCAN-D4": 38.0, "LC-ωPBE-D3(BJ)": 48.9, "ωB97M-V in C-PCM": 38.8}, "range_over_the_methods_kJ_per_mol": 10.9, "that_range_as_percent_of_ωB97M-V's_barrier": 27, "by_ωB97M-V_it_runs": "from the separate reactants to saddle 1", "its_parts_by_ωB97M-V_kJ_per_mol": {"energy_in_a_vacuum": -122.3, "the_continuum": 80.9, "zero_point_energy": 16.2, "thermal_enthalpy": -5.8, "minus_T_times_entropy": 71.0}, "the_same_rise_by_the_structures'_B3LYP-D4_kJ_per_mol": 55.5}, "rates": [{"celsius": 25, "barrier_by_ωB97M-V_kJ_per_mol": 39.9, "log10_of_the_rate_per_second_with_1_mol_per_L_of_etchant": {"ωB97M-V": 5.8, "PBE0-D3(BJ)": 4.2, "r²SCAN-D4": 6.1, "LC-ωPBE-D3(BJ)": 4.2, "ωB97M-V in C-PCM": 6.0}, "log10_of_the_dilute_rate_constant_from_the_separate_reactants_by_ωB97M-V_L_per_mol_s": 5.8}, {"celsius": 80, "barrier_by_ωB97M-V_kJ_per_mol": 52.1, "log10_of_the_rate_per_second_with_1_mol_per_L_of_etchant": {"ωB97M-V": 5.2, "PBE0-D3(BJ)": 3.8, "r²SCAN-D4": 5.4, "LC-ωPBE-D3(BJ)": 3.8, "ωB97M-V in C-PCM": 5.3}}], "net_reaction": {"about": "That bond's reaction with the neutral reagent, between separate molecules in the continuum with no explicit water, each at 1 mol/L but for water, which is pure. Against eight measured equilibria, ωB97M-V's net reactions are 28 kJ/mol (109%) too favourable for the four in which HF replaces a borate's OH, and 6 (47%) off on average for the rest.", "smiles": "O + [SiH3]N[Si](O[SiH3])(O[SiH3])O[SiH3] >> N[SiH3] + O[Si](O[SiH3])(O[SiH3])O[SiH3]", "free_energy_at_25_C_kJ_per_mol": {"ωB97M-V": -34.3, "PBE0-D3(BJ)": -31.2, "r²SCAN-D4": -37.1, "LC-ωPBE-D3(BJ)": -28.9, "CCSD(T)": -34.4, "ωB97M-V in C-PCM": -38.7}, "energy_without_thermal_terms_by_ωB97M-V_kJ_per_mol": -17.4}, "other_saddles_or_held_points": {"about": "These are the structures' own B3LYP-D4 energies, with no thermal terms, above the reactants' complex. None is on the paths above.", "list": [{"between": ["the products' complex", "an adduct"], "is_a_saddle": true, "energy_kJ_per_mol": -10.5, "changing_bonds_ang": ["Si–N 2.24"]}, {"between": ["the products' complex", "intermediate 1"], "is_a_saddle": true, "energy_kJ_per_mol": 17.4, "changing_bonds_ang": ["Si–N 1.93", "N–H 1.25", "O–H 1.26"]}, {"between": ["intermediate 1", "an adduct"], "is_a_saddle": true, "energy_kJ_per_mol": 29.7, "changing_bonds_ang": ["O–H 1.27", "O–H 1.17", "O–H 1.51", "O–H 1.04"]}, {"between": ["the reactants' complex", "an adduct"], "is_a_saddle": true, "energy_kJ_per_mol": 31.1, "changing_bonds_ang": ["Si–O 2.28"]}]}, "starts_in_the_search": 8785, "series": ["Si–NHSiH₃, with NH₂ or OSiH₃ on the centre, in which what changes is the number of OSiH₃ groups on the centre", "Si(OSiH₃)₃–NHSiH₃ with each etchant"], "structures_ang": {"the separate cluster": ["Si -1.515 -2.627 -0.269", "N -1.395 -1.097 0.542", "Si -0.470 0.241 0.056", "O 0.039 -0.096 -1.452", "Si 1.338 -0.160 -2.464", "O 0.831 0.514 1.007", "Si 1.923 -0.288 1.950", "O -1.337 1.615 0.076", "Si -1.200 3.212 0.478", "H -2.203 -3.566 0.648", "H -2.288 -2.540 -1.535", "H -0.168 -3.153 -0.604", "H -1.940 -1.002 1.400", "H 2.587 -0.250 -1.671", "H 1.365 1.059 -3.306", "H 1.194 -1.359 -3.321", "H 3.128 0.563 2.068", "H 1.342 -0.527 3.292", "H 2.277 -1.586 1.326", "H -1.020 3.349 1.943", "H -0.039 3.812 -0.222", "H -2.448 3.885 0.057"], "the reactants' complex": ["Si 3.467 1.131 1.488", "O 2.071 1.150 0.619", "Si 0.664 0.441 0.223", "O -0.588 1.254 0.900", "Si -1.268 2.762 0.783", "O 0.627 -1.059 0.865", "Si 0.505 -1.906 2.280", "N 0.539 0.440 -1.461", "Si 1.815 0.538 -2.621", "O -2.782 -0.696 1.477", "O -2.240 0.239 -2.377", "O -0.369 -2.965 -1.280", "O -2.698 -1.817 -0.894", "H 3.435 0.016 2.465", "H 3.597 2.421 2.204", "H 4.609 0.954 0.562", "H -0.201 3.784 0.670", "H -2.066 2.983 2.008", "H -2.145 2.817 -0.411", "H -0.461 -3.009 2.091", "H 1.836 -2.463 2.612", "H 0.056 -1.007 3.370", "H -2.066 -0.043 1.418", "H 2.278 1.931 -2.861", "H 2.990 -0.244 -2.162", "H 1.324 -0.012 -3.908", "H -2.776 -1.148 0.570", "H -2.481 -0.572 -1.796", "H -1.290 -2.566 -1.149", "H -0.420 0.362 -1.841", "H 0.200 -2.385 -0.748", "H -2.675 0.994 -1.955", "H -3.485 -2.323 -1.140"], "saddle 1": ["Si 1.073 1.419 2.561", "O 0.213 1.497 1.165", "Si -0.805 0.588 0.254", "O -1.740 -0.388 1.176", "Si -1.797 -1.932 1.733", "O -1.906 1.751 -0.230", "Si -2.072 3.366 -0.008", "N -0.307 0.047 -1.282", "Si -0.875 0.655 -2.795", "O 0.916 -1.195 0.793", "O 2.993 -0.172 -0.373", "O 0.946 -3.306 -0.692", "O 2.485 -1.880 -2.526", "H 0.534 0.379 3.470", "H 2.505 1.154 2.296", "H 0.954 2.742 3.224", "H -3.167 -2.107 2.282", "H -1.610 -2.923 0.649", "H -0.838 -2.180 2.833", "H -3.249 3.811 -0.793", "H -0.872 4.103 -0.479", "H -2.296 3.690 1.424", "H 0.380 -0.701 -1.320", "H -2.332 0.442 -3.001", "H -0.146 -0.077 -3.861", "H -0.617 2.109 -2.967", "H 1.103 -1.433 1.711", "H 2.779 0.756 -0.543", "H 2.183 -0.542 0.133", "H 0.899 -2.495 -0.064", "H 0.025 -3.511 -0.909", "H 2.740 -1.197 -1.864", "H 1.898 -2.469 -1.998"], "intermediate 1": ["Si 2.313 2.359 0.424", "O 1.449 1.204 -0.347", "Si -0.072 0.425 0.220", "O -1.562 -0.359 0.753", "Si -3.119 -0.509 0.324", "O -0.189 1.594 1.432", "Si -1.143 1.738 2.756", "N 0.776 -1.074 0.541", "Si 0.070 -2.400 1.403", "O 2.493 0.310 -2.678", "O 1.365 -2.174 -2.141", "O -0.800 0.780 -1.273", "O -1.172 -1.364 -3.048", "H 3.565 2.555 -0.358", "H 2.709 1.969 1.803", "H 1.625 3.675 0.483", "H -3.306 -1.451 -0.811", "H -3.880 -1.045 1.485", "H -3.735 0.790 -0.062", "H -2.575 1.919 2.409", "H -1.015 0.576 3.670", "H -0.689 2.953 3.480", "H 1.106 -1.905 -1.231", "H 1.181 -3.372 1.629", "H -0.969 -3.119 0.625", "H -0.483 -2.078 2.743", "H 1.793 -1.010 0.576", "H 1.833 -1.370 -2.464", "H 2.023 0.776 -3.386", "H 2.110 0.671 -1.835", "H -0.221 1.310 -1.839", "H -1.174 -0.595 -2.436", "H -0.305 -1.780 -2.847"], "saddle 2": ["Si 2.596 -1.495 1.905", "O 1.890 -0.269 1.068", "Si 0.423 -0.219 0.250", "O -0.964 0.203 1.114", "Si -2.008 -0.716 1.989", "O 0.120 -1.926 0.604", "Si -0.126 -3.248 -0.309", "N 0.635 1.660 -0.041", "Si 0.396 2.679 1.375", "O 0.420 -0.560 -1.390", "O 0.788 1.373 -3.413", "O -2.406 0.046 -2.103", "O -1.035 2.355 -1.798", "H 2.917 -2.668 1.055", "H 1.780 -1.936 3.062", "H 3.877 -0.953 2.430", "H -1.347 -1.408 3.122", "H -2.735 -1.710 1.162", "H -3.011 0.226 2.551", "H -0.382 -4.395 0.605", "H 1.049 -3.601 -1.150", "H -1.306 -3.118 -1.206", "H -1.620 -0.505 -1.938", "H 1.252 3.886 1.222", "H -1.014 3.127 1.442", "H 0.766 2.022 2.649", "H 1.547 1.853 -0.465", "H 0.051 1.869 -2.948", "H 0.382 0.994 -4.206", "H 0.618 0.144 -2.044", "H -2.038 0.962 -2.000", "H -0.220 2.045 -0.902", "H -1.296 3.281 -1.691"], "intermediate 2": ["Si 1.859 -1.111 2.425", "O 1.115 -0.131 1.334", "Si -0.055 -0.466 0.184", "O -1.666 -0.361 0.648", "Si -2.680 -1.491 1.281", "O -0.008 -2.179 0.502", "Si 0.360 -3.497 -0.379", "N -0.204 1.542 -0.006", "Si -0.991 2.368 1.366", "O 0.374 -0.624 -1.393", "O 0.949 1.356 -2.944", "O 2.478 2.403 -1.125", "O -1.493 2.161 -2.672", "H 2.674 -2.168 1.777", "H 0.892 -1.742 3.356", "H 2.770 -0.244 3.214", "H -2.181 -2.031 2.569", "H -2.936 -2.612 0.343", "H -3.967 -0.795 1.533", "H 0.236 -4.687 0.504", "H 1.752 -3.463 -0.903", "H -0.561 -3.686 -1.532", "H 1.964 1.991 -1.899", "H -0.397 3.723 1.487", "H -2.432 2.495 1.068", "H -0.769 1.634 2.625", "H 0.740 1.917 -0.191", "H -0.537 1.888 -2.893", "H 1.295 1.064 -3.799", "H 0.593 0.166 -2.005", "H 3.086 1.710 -0.830", "H -0.744 1.749 -0.863", "H -1.515 3.123 -2.781"], "saddle 3": ["Si 1.893 -1.636 2.025", "O 1.245 -0.440 1.106", "Si -0.129 -0.442 0.137", "O -1.563 0.021 0.889", "Si -2.685 -0.870 1.692", "O -0.444 -2.141 0.448", "Si -0.569 -3.422 -0.545", "N 0.188 1.642 0.097", "Si -0.218 2.479 1.608", "O -0.003 -0.518 -1.463", "O 2.908 1.890 -1.404", "O 0.855 1.172 -2.969", "O -1.192 2.820 -2.471", "H 0.970 -2.094 3.093", "H 3.096 -1.056 2.677", "H 2.331 -2.807 1.224", "H -3.368 -1.856 0.818", "H -3.707 0.091 2.181", "H -2.114 -1.572 2.868", "H -1.687 -3.289 -1.518", "H -0.839 -4.625 0.287", "H 0.678 -3.680 -1.316", "H 0.994 0.764 -3.835", "H 0.641 3.685 1.736", "H -1.631 2.909 1.547", "H 0.023 1.613 2.778", "H 1.164 1.794 -0.192", "H 3.340 1.068 -1.128", "H 2.217 1.605 -2.065", "H 0.444 0.352 -2.251", "H -0.455 2.221 -2.779", "H -0.383 2.019 -0.672", "H -2.001 2.303 -2.602"], "the products' complex": ["Si -1.065 -2.792 2.800", "O -0.906 -2.161 1.291", "Si -0.852 -0.716 0.500", "O 0.693 -0.159 0.648", "Si 2.155 -0.388 1.350", "O -1.787 0.315 1.380", "Si -1.828 1.716 2.230", "N 0.571 1.154 -2.291", "Si 1.053 2.427 -1.210", "O 0.249 -2.539 -2.421", "O 2.498 -0.800 -2.789", "O -1.293 -0.821 -1.009", "O -3.012 0.982 -1.930", "H -2.481 -3.161 3.048", "H -0.635 -1.807 3.824", "H -0.220 -4.005 2.895", "H 3.182 -0.603 0.302", "H 2.112 -1.576 2.240", "H 2.517 0.806 2.150", "H -0.466 2.099 2.678", "H -2.390 2.804 1.393", "H -2.696 1.520 3.416", "H 1.070 -2.024 -2.565", "H 1.362 3.617 -2.045", "H 0.009 2.799 -0.221", "H 2.280 2.060 -0.464", "H -0.338 -1.918 -1.912", "H 3.069 -0.836 -2.006", "H 1.883 -0.031 -2.619", "H -0.080 0.455 -1.903", "H 0.206 1.474 -3.189", "H -2.363 0.308 -1.573", "H -2.498 1.799 -1.999"]}, "run_times": ["search by a learned potential (OrbMol-v2) plus a model of solvation (33 atoms): 791 s on 32 vCPUs (Intel Xeon).", "convergence of saddles, with the descents to their ends, by B3LYP-D4 in C-PCM water, in PySCF, 12 runs (33 atoms): 193 to 2,245 s each on 16 vCPUs (AMD EPYC, Intel Xeon).", "relaxation of the lowest candidates by B3LYP-D4 in C-PCM water, in PySCF, 4 runs (33 atoms): 546 to 1,010 s each on 16 vCPUs (AMD EPYC).", "vibrations by B3LYP-D4 in C-PCM water, in PySCF, 7 runs (33 atoms): 1,024 to 1,289 s each on 32 vCPUs (AMD EPYC, Intel Xeon).", "search by a learned potential (OrbMol-v2) plus a model of solvation, 3 runs (11 to 22 atoms): 213 to 442 s each on 16 vCPUs (AMD EPYC).", "relaxation of the lowest candidates by B3LYP-D4 in C-PCM water, in PySCF, 2 runs (18 to 22 atoms): 299 to 395 s each on 8 vCPUs (AMD EPYC).", "vibrations by B3LYP-D4 in C-PCM water, in PySCF, 2 runs (18 to 22 atoms): 315 to 541 s each on 16 vCPUs (AMD EPYC).", "relaxation of the lowest candidates by B3LYP-D4 in C-PCM water, in PySCF, 3 runs (3 to 11 atoms): 17 to 108 s each on 4 vCPUs (AMD EPYC).", "vibrations by B3LYP-D4 in C-PCM water, in PySCF, 3 runs (3 to 11 atoms): 7 to 101 s each on 4 vCPUs (AMD EPYC).", "search by a learned potential (OrbMol-v2) plus a model of solvation, 2 runs (3 to 7 atoms): 10 to 22 s each on 4 vCPUs (AMD EPYC).", "def2-TZVPD single points in PySCF, in four functionals in SMD water, and in ωB97M-V also in C-PCM and a vacuum, 7 runs (33 atoms): 862 to 1,417 s each on 8 vCPUs (AMD EPYC, Intel Xeon).", "def2-TZVPD single points in PySCF, in four functionals in SMD water, and in ωB97M-V also in C-PCM and a vacuum, 5 runs (3 to 22 atoms): 18 to 565 s each on 4 vCPUs (AMD EPYC, Intel Xeon)."]}